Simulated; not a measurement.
{"material": "amorphous SiO₂/largely crystalline HfO₂ with an oxide layer of 50% Ba and 50% Ga", "family": "dipole layers between amorphous silica and largely crystalline hafnia", "design": {"dopant": "Ga", "codopant": "Ba", "share": 50}, "added_cations_1e14_per_cm2": {"Ba": 3.63, "Ga": 3.63}, "method": "Learned potentials made this structure. NEP89 quenched the two films, and PET-MAD relaxed them, and then, with every mass set to 25 u, melted the middle of the stack at 5000 K, held it at 3200 K for 4.5 ps, cooled it to 1400 K in 9 ps and then to 100 K, and relaxed it. r²SCAN at 500 eV (PAW, Γ point, dipole correction) then relaxed it for up to 12 steps, towards 0.12 eV/Å. Atoms tagged 0 stayed where the potentials put them, and those tagged 2 moved as one body. The undoped stacks' and crystalline oxides' values were calculated beforehand in the DFT code, with the same PAW files. A threshold shift is the vacuum step of a blank, which is the same stack with a layer of HfO₂, less this stack's.", "check_against_measurements": "This method missed its check: for six elements, differences between mean shifts were 0.32 V off, where 0.25 was allowed and predicting no change gives 0.44. That supports a large change's direction, and not its size. The other quantities are unchecked. No measured shift was compared for Ba. No measured shift was compared for Ga.", "limits": "There is no silicon channel, gate metal or fixed charge, and the layer was put at the interface by hand. The potentials have no explicit long-range electrostatics. PET-MAD's energies favour large dipoles more than r²SCAN's do, so it probably exaggerates differences between layers. The slab's free faces can set its gap. The melt's height is fixed by an assumed volume for each oxide, which the added thickness mostly repeats.", "note": "This is one small glass. Its step scatters from glass to glass by 0.6 to 1.2 V, depending on the layer, so only the mean of many is a prediction. A state's shares are as the DFT code divides it among the atoms, and another division would give other shares.", "zero_of_the_shifts": "The blank only adds HfO₂ to HfO₂, which should shift nothing, yet its vacuum step lies 0.26 ± 0.05 V from that of the stack with no layer, for an unknown cause. So the zero of these shifts is unsure by about that much, and those from the blank were mostly more negative than the measured ones.", "threshold_shift_of_all_cells_V": {"mean": -0.695, "standard_error": 0.082, "cells": 128, "mean_from_the_stack_with_no_layer": -0.43}, "r2SCAN": {"vacuum_step_hafnia_less_silica_eV": -1.355, "slab_gap_eV": 3.917, "highest_filled_state_shares": {"O": 0.92, "Si": 0.0, "Hf": 0.07, "Ga": 0.0, "Ba": 0.0}, "lowest_empty_state_shares": {"O": 0.58, "Si": 0.05, "Hf": 0.16, "Ga": 0.13, "Ba": 0.08}, "threshold_shift_V": 0.607, "largest_force_left_eV_per_angstrom": 1.011, "dopants": {"Ba": {"effective_coordination_number": 4.83, "oxygen_bond_angstrom": 2.704, "share_of_its_oxygens_on_Si": 0.63, "share_of_its_oxygens_on_Hf": 0.26}, "Ga": {"effective_coordination_number": 3.82, "oxygen_bond_angstrom": 1.852, "share_of_its_oxygens_on_Si": 0.6, "share_of_its_oxygens_on_Hf": 0.2}}, "Si_O_Si_bridges": 42, "oxygens_on_one_Si": 12, "O_O_bonds": 0}, "structure_from_the_learned_potentials": {"cell_angstrom": [10.5, 10.5, 29.0], "elements": "O Si Si O Si Si O O O O O O O O Si Si O Si O O Si O Si O O O O O O O O O Si Si Si Si O Si O O O O O O O O O Si Si Si O O Si O Si Si Si O O Si O Si O O O O O O O O Si O O O O Hf O Hf Hf O O Hf O O Hf O O O O O O O O O Hf O O O O Hf Hf O Hf Hf Hf O O Hf O Hf O O Hf Hf Hf O Hf O Hf Hf O Hf O O O O O O O O O O O O Hf O O Hf O O Hf Hf O O Ga O O Ba O O O Ga O O Ba O Ba O O Ga Ba Ga", "tags": "001111010100100111101010100001111000001110011111100001000101111000001001212112212111211222221112121212211222212222211212111111122121111222211212111111111111111111", "positions_angstrom": [[3.792, 8.636, 7.631], [7.759, 6.128, 5.898], [9.742, 1.148, 9.403], [5.734, 8.956, 12.28], [0.067, 8.731, 8.89], [2.186, 9.553, 10.967], [2.529, 9.743, 5.702], [4.028, 5.186, 9.805], [0.84, 8.974, 7.505], [9.781, 7.356, 8.909], [9.82, 1.981, 8.033], [0.315, 0.647, 6.014], [1.194, 8.638, 10.093], [5.934, 2.507, 5.607], [5.158, 8.145, 8.372], [7.522, 2.232, 11.396], [8.392, 6.222, 12.35], [3.156, 1.301, 9.01], [2.1, 2.34, 12.245], [5.305, 6.587, 7.99], [0.828, 1.35, 11.931], [7.894, 6.068, 7.509], [4.805, 5.163, 11.225], [7.062, 10.428, 5.562], [6.196, 2.301, 10.36], [6.581, 5.103, 5.45], [7.075, 1.338, 7.76], [5.059, 8.904, 5.324], [7.426, 7.683, 5.489], [4.748, 8.179, 9.934], [3.14, 8.634, 11.886], [6.383, 10.321, 9.917], [7.684, 6.074, 10.917], [0.003, 4.905, 6.037], [1.467, 10.311, 6.787], [2.9, 5.617, 5.831], [6.392, 8.9, 7.63], [5.436, 4.038, 5.915], [4.078, 3.864, 11.908], [4.499, 6.516, 12.056], [8.53, 1.53, 10.342], [0.161, 3.307, 5.884], [8.515, 2.015, 5.711], [6.363, 5.124, 10.954], [1.365, 10.327, 12.123], [0.532, 1.479, 10.341], [2.885, 2.703, 9.77], [10.443, 10.497, 16.112], [6.121, 1.178, 9.09], [7.073, 1.446, 6.141], [10.377, 5.223, 7.636], [4.625, 1.343, 8.339], [3.629, 8.592, 5.995], [8.71, 5.262, 9.892], [6.535, 8.962, 5.991], [9.963, 1.967, 6.413], [4.356, 5.309, 8.255], [1.601, 4.74, 11.212], [9.2, 5.596, 5.316], [2.592, 3.542, 11.154], [3.111, 0.127, 10.177], [4.634, 8.045, 11.54], [9.652, 10.043, 9.144], [1.372, 5.433, 5.363], [4.016, 4.548, 5.244], [2.956, 5.472, 7.456], [5.168, 4.098, 7.53], [2.117, 0.875, 7.86], [10.136, 9.588, 17.446], [3.246, 7.139, 5.423], [9.157, 5.873, 8.489], [7.234, 1.19, 12.669], [4.191, 7.395, 23.756], [2.775, 1.528, 18.592], [0.693, 10.21, 23.711], [6.125, 10.338, 19.597], [5.834, 9.428, 17.901], [0.693, 3.59, 22.221], [4.193, 8.841, 22.234], [8.763, 9.424, 12.169], [5.945, 5.005, 21.74], [0.674, 2.535, 18.412], [7.465, 3.568, 20.128], [7.802, 6.161, 19.792], [4.192, 3.589, 22.223], [1.196, 9.832, 15.3], [5.319, 6.629, 18.582], [5.945, 10.254, 21.75], [0.692, 4.955, 23.696], [7.69, 10.209, 23.711], [7.695, 4.956, 23.696], [2.443, 5.003, 21.74], [4.042, 8.293, 16.072], [7.338, 7.537, 10.346], [2.295, 10.396, 19.624], [7.69, 2.151, 23.752], [0.414, 0.92, 19.514], [7.69, 7.396, 23.755], [4.138, 4.126, 19.887], [5.942, 6.251, 23.326], [6.189, 3.668, 15.911], [4.19, 2.149, 23.754], [0.693, 8.843, 22.237], [7.62, 2.533, 18.428], [9.406, 9.729, 19.491], [2.443, 2.475, 21.939], [9.443, 7.728, 21.945], [7.692, 8.842, 22.235], [9.441, 10.255, 21.755], [6.156, 5.253, 19.657], [5.942, 7.728, 21.943], [2.442, 10.256, 21.752], [9.442, 6.25, 23.326], [9.441, 1.008, 23.335], [2.442, 6.251, 23.326], [2.727, 6.842, 18.614], [9.626, 5.532, 19.508], [0.692, 2.151, 23.751], [4.242, 8.141, 18.043], [5.942, 1.004, 23.333], [10.207, 4.816, 13.974], [0.837, 7.704, 18.34], [7.6, 9.092, 20.201], [8.028, 0.674, 18.917], [0.693, 3.832, 20.073], [7.176, 2.097, 16.4], [9.463, 7.769, 18.988], [9.441, 2.476, 21.941], [4.196, 10.207, 23.708], [8.135, 3.53, 12.02], [4.193, 4.955, 23.697], [4.181, 9.384, 19.965], [9.381, 3.492, 18.227], [0.847, 9.028, 20.078], [2.234, 5.184, 19.598], [9.443, 5.003, 21.739], [5.94, 2.476, 21.94], [7.691, 3.59, 22.222], [2.443, 7.729, 21.944], [2.239, 3.886, 17.953], [4.106, 2.932, 18.164], [2.442, 1.006, 23.334], [2.39, 9.327, 17.891], [0.692, 7.396, 23.755], [2.952, 9.731, 15.742], [7.046, 4.636, 14.504], [4.287, 3.22, 16.152], [6.423, 9.971, 15.591], [4.052, 0.394, 14.922], [0.285, 5.864, 17.824], [5.581, 1.695, 18.916], [8.503, 4.672, 13.415], [6.208, 4.124, 17.868], [0.342, 1.539, 16.595], [0.446, 6.644, 12.264], [0.776, 6.46, 20.213], [1.341, 3.351, 14.887], [10.197, 1.618, 13.013], [9.122, 10.483, 15.093], [7.279, 9.208, 11.133], [4.554, 0.956, 12.563], [8.883, 0.34, 13.28]]}, "structure_after_r2SCAN": {"cell_angstrom": [10.5, 10.5, 29.0], "elements": "O Si Si O Si Si O O O O O O O O Si Si O Si O O Si O Si O O O O O O O O O Si Si Si Si O Si O O O O O O O O O Si Si Si O O Si O Si Si Si O O Si O Si O O O O O O O O Si O O O O Hf O Hf Hf O O Hf O O Hf O O O O O O O O O Hf O O O O Hf Hf O Hf Hf Hf O O Hf O Hf O O Hf Hf Hf O Hf O Hf Hf O Hf O O O O O O O O O O O O Hf O O Hf O O Hf Hf O O Ga O O Ba O O O Ga O O Ba O Ba O O Ga Ba Ga", "tags": "001111010100100111101010100001111000001110011111100001000101111000001001212112212111211222221112121212211222212222211212111111122121111222211212111111111111111111", "positions_angstrom": [[3.792, 8.636, 7.631], [7.759, 6.128, 5.898], [9.675, 1.11, 9.385], [5.732, 8.798, 12.175], [0.033, 8.737, 8.866], [2.167, 9.513, 10.96], [2.529, 9.743, 5.702], [3.989, 5.143, 9.789], [0.84, 8.974, 7.505], [9.756, 7.361, 8.889], [9.82, 1.981, 8.033], [0.315, 0.647, 6.014], [1.118, 8.659, 10.098], [5.934, 2.507, 5.607], [5.158, 8.145, 8.372], [7.449, 2.162, 11.371], [8.128, 6.253, 12.37], [3.159, 1.262, 9.029], [1.99, 2.266, 12.274], [5.305, 6.587, 7.99], [0.737, 1.252, 11.953], [7.894, 6.068, 7.509], [4.765, 5.042, 11.2], [7.062, 10.428, 5.562], [6.154, 2.261, 10.333], [6.581, 5.103, 5.45], [7.075, 1.338, 7.76], [5.059, 8.904, 5.324], [7.426, 7.683, 5.489], [4.658, 8.116, 9.901], [3.09, 8.516, 11.848], [6.254, 10.264, 9.824], [7.591, 6.022, 10.852], [0.003, 4.905, 6.037], [1.467, 10.311, 6.787], [2.9, 5.617, 5.831], [6.392, 8.9, 7.63], [5.436, 4.038, 5.915], [4.048, 3.759, 11.898], [4.517, 6.408, 12.05], [8.434, 1.398, 10.324], [0.161, 3.307, 5.884], [8.515, 2.015, 5.711], [6.316, 5.016, 10.857], [1.414, 10.282, 12.174], [0.448, 1.368, 10.367], [2.813, 2.638, 9.8], [10.667, 9.177, 15.435], [6.096, 1.174, 9.071], [7.073, 1.446, 6.141], [10.377, 5.223, 7.636], [4.625, 1.343, 8.339], [3.629, 8.592, 5.995], [8.731, 5.27, 9.906], [6.535, 8.962, 5.991], [9.963, 1.967, 6.413], [4.356, 5.309, 8.255], [1.588, 4.689, 11.24], [9.2, 5.596, 5.316], [2.54, 3.461, 11.205], [3.103, 0.064, 10.17], [4.571, 7.921, 11.48], [9.576, 10.022, 9.047], [1.372, 5.433, 5.363], [4.016, 4.548, 5.244], [2.956, 5.472, 7.456], [5.168, 4.098, 7.53], [2.117, 0.875, 7.86], [10.401, 8.171, 16.71], [3.246, 7.139, 5.423], [9.157, 5.873, 8.489], [7.141, 1.201, 12.713], [4.392, 5.927, 22.959], [3.019, 0.142, 17.962], [0.894, 8.741, 22.914], [6.33, 8.871, 18.745], [6.091, 7.822, 17.124], [0.894, 2.121, 21.424], [4.394, 7.373, 21.437], [8.649, 9.383, 11.908], [6.146, 3.536, 20.942], [0.987, 1.05, 17.679], [7.714, 2.086, 19.314], [8.005, 4.69, 18.989], [4.393, 2.12, 21.426], [1.394, 8.476, 14.602], [5.43, 5.058, 17.802], [6.146, 8.786, 20.952], [0.893, 3.487, 22.899], [7.891, 8.74, 22.913], [7.896, 3.488, 22.899], [2.644, 3.535, 20.943], [4.101, 6.745, 15.325], [7.224, 7.44, 10.186], [2.505, 8.944, 18.868], [7.891, 0.683, 22.955], [0.643, -0.536, 18.785], [7.891, 5.928, 22.958], [4.372, 2.597, 19.089], [6.142, 4.783, 22.529], [6.547, 2.606, 15.137], [4.391, 0.681, 22.957], [0.894, 7.375, 21.439], [7.891, 1.094, 17.551], [9.595, 8.299, 18.719], [2.644, 1.006, 21.142], [9.644, 6.26, 21.147], [7.893, 7.374, 21.438], [9.642, 8.787, 20.957], [6.377, 3.758, 18.882], [6.142, 6.26, 21.146], [2.643, 8.787, 20.955], [9.643, 4.782, 22.529], [9.642, -0.461, 22.538], [2.643, 4.782, 22.529], [2.863, 5.374, 17.77], [9.811, 4.018, 18.697], [0.893, 0.683, 22.954], [4.433, 6.628, 17.278], [6.143, -0.464, 22.536], [10.126, 4.865, 13.821], [0.98, 6.291, 17.559], [7.797, 7.677, 19.414], [8.249, -0.771, 18.056], [0.956, 2.388, 19.298], [7.748, 1.106, 15.465], [9.631, 6.354, 18.196], [9.642, 1.008, 21.143], [4.397, 8.739, 22.911], [8.165, 3.47, 11.88], [4.394, 3.486, 22.899], [4.388, 7.918, 19.163], [9.688, 2.082, 17.474], [1.052, 7.564, 19.298], [2.496, 3.736, 18.837], [9.644, 3.535, 20.942], [6.141, 1.007, 21.143], [7.892, 2.122, 21.424], [2.644, 6.261, 21.147], [2.497, 2.48, 17.158], [4.37, 1.473, 17.28], [2.643, -0.462, 22.537], [2.58, 7.893, 17.134], [0.893, 5.927, 22.958], [3.124, 8.369, 15.272], [7.1, 4.332, 14.435], [4.675, 1.996, 15.27], [6.718, 7.974, 14.687], [4.358, -0.922, 14.874], [0.396, 4.463, 16.944], [5.85, 0.21, 17.93], [8.455, 4.597, 13.28], [6.447, 2.676, 17.106], [0.657, 0.151, 15.919], [0.376, 6.669, 12.248], [0.964, 4.971, 19.362], [0.989, 3.182, 14.824], [10.065, 1.431, 13.019], [9.31, 9.344, 14.566], [7.201, 9.138, 10.895], [4.311, 0.535, 13.001], [8.736, 0.135, 13.216]]}, "run_times": ["melt and quench of 2 cells with the learned potential PET-MAD, 64 runs (162 atoms): 2,363 to 5,085 s each on 4 vCPUs (AMD EPYC, Intel Xeon).", "r²SCAN relaxation, 128 runs (162 atoms): 105 to 721 s each on 16 vCPUs (AMD EPYC, Intel Xeon).", "HSE06 single point, 4 runs (162 atoms): 420 to 1,134 s each on 16 vCPUs (AMD EPYC, Intel Xeon)."]}